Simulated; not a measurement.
{"formula": "Y2(CN2)3", "space_group": "C2/m", "property": "doping limits", "method": {"name": "r²SCAN supercells of the charged native defects, at one k-point, corrected for their size, and set against HSE06's band edges", "program": "VASP 6.6.1, with our DFT code for the band edges and the permittivity, and pydefect 0.10.1 for the correction", "known_error": "Where two crystals' limits differed by 0.75 eV or more, the one with the lower value had reached the higher measured carrier density in 26 of 26 p-type pairs, mostly against three oxides, and 36 of 47 n-type ones, and in wide gaps the limits can be too hopeful by 0.7 eV or more."}, "notes": ["The limits are from vacancies of Y, C and N; the vacancy of a whole CN₂ ion; interstitial Y, C and N; the antisites N on Y, N on C, Y on N and C on N. Net charges are in brackets, with any spin. With its electrons paired, each is taken at its usual charges, or, if it has none, at growing charges of both signs, up to one that is too great for it, and beyond 4 only as far as its ions' full charges lead. Unpaired electrons are tried where one of those states has a level for them. A listed state needn't be the defect's stable one anywhere in the gap, and at a high charge may include carriers that the host traps beside it. No molecular ion was calculated as an interstitial. The supercell has 66 atoms, and its images lie 10.1 Å apart. There, at one mean-value k-point, away from Γ, VASP relaxed 91 defect structures with PBEsol, and then, with r²SCAN, each defect's best at each charge that it held. A relaxation stops, often at its first step in the second functional, once it is predicted to gain under 4 meV more in the first or 8 meV in the second, and that gain is counted. One that runs out of steps may have up to 50 meV left. The size correction (after Kumagai and Oba) uses a static permittivity of 7.9 to 15.9 by axis.", "A limit is the Fermi level at which the first of these native defects costs nothing, and says nothing of whether a dopant dissolves or is shallow.", "The remaining notes are on the crystal's structure and ground state.", "The gap in r²SCAN is typically 20 to 30% too narrow, by our tests."], "caution": "Some of these results are doubtful; see the notes after them.", "values": {"host_band_gap_eV": 3.57, "p_type_limit_above_valence_band_eV": 1.19, "n_type_limit_below_conduction_band_eV": -0.19, "growth_for_these_limits": "the one that needs the least gas"}, "structure": {"cell": {"a": 14.299, "b": 3.779, "c": 5.22, "beta": 95.95}, "sites": [["Y", "4i", 0.1342, 0, 0.5704], ["C", "2a", 0, 0, 0], ["C", "4i", 0.3284, 0, 0.9057], ["N", "4i", 0.0118, 0, 0.2354], ["N", "4i", 0.31, 0, 0.6682], ["N", "4i", 0.3434, 0, 0.1377]], "relaxed_in": "r²SCAN", "starting_structure": "a calculated one from the Materials Cloud three-dimensional crystals database, as copied in the data set Massive Atomic Diversity"}, "ground_state": {"method": "r²SCAN", "program": "our DFT code", "energy_above_hull_meV_per_atom": 0, "magnetic_order": "none"}, "notes_on_the_results": {"notes": ["Aligned by the mean electrostatic potential, HSE06's valence-band top lies 0.47 eV below r²SCAN's, and its conduction-band bottom 0.31 eV above r²SCAN's, whose gap is 2.79 eV with the supercell's settings. The chemical potentials are bounded by the crystal's competing phases, calculated in our DFT code with r²SCAN at 0 K, and by N₂ at 1000 K and 1 bar, with free energies from CODATA and the NIST-JANAF tables. Any lower form of its own formula is ignored.", "p-type limit: 1.19 eV, counted from the valence-band top into the gap. With the Fermi level there, the CN₂ vacancy (2+) costs nothing. This is with chemical potentials, counted from the elements at 0 K, of −3.31 eV for Y, 0.00 eV for C and −0.61 eV for N, in equilibrium with elemental C and solid YN from the Materials Project. By these energies the crystal can't form from N₂ at 1000 K and 1 bar (−1.03 eV for N), so the growth that needs the least of that gas is taken, whether or not it is the best. For p-type doping it is usually the worst.", "In that growth, with the Fermi level at the valence-band top, the formation energies, in the order in which the donors would pin it, are −2.38 eV for the CN₂ vacancy (2+), −1.61 eV for interstitial Y (3+), −0.42 eV for the N vacancy (+), −1.21 eV for Y on N (4+), 0.07 eV for interstitial Y (2+, spin 1/2), 0.24 eV for Y on N (3+, spin 1/2), 0.68 eV for N on C (+), 1.51 eV for interstitial C (2+), 1.54 eV for Y on N (2+), 3.05 eV for interstitial N (3+), 2.62 eV for interstitial N (2+, spin 1/2), 2.65 eV for interstitial C (+, spin 1/2), 2.89 eV for interstitial N (+), 3.68 eV for Y on N (+, spin 1/2) and 10.33 eV for N on Y (+, spin 1/2). Where a defect costs more at a greater charge, by these energies it never takes that charge with the Fermi level in the gap. Around the CN₂ vacancy (2+), its 4 nearest Y (at first 3.10 to 3.37 Å away) move about 0.25 Å outwards, and its 6 nearest C (at first 3.10 to 3.78 Å away) move by up to 0.2 Å inwards, counted from where the ion's middle was.", "n-type limit: −0.19 eV, counted from the conduction-band bottom into the gap, and so inside the band. Only with the Fermi level there would the Y vacancy (3−) cost nothing. In a gap this wide, the error in that edge leaves it open whether n-type doping is hindered. This is in the same growth.", "In that growth, with the Fermi level at the conduction-band bottom, the formation energies, in the order in which the acceptors would pin it, are 0.58 eV for the Y vacancy (3−), 1.30 eV for interstitial N (3−), 2.89 eV for the C vacancy (4−), 0.87 eV for C on N (−), 2.81 eV for the C vacancy (3−, spin 1/2), 3.90 eV for N on Y (4−), 2.11 eV for interstitial N (2−, spin 1/2), 4.15 eV for N on Y (3−, spin 1/2), 3.12 eV for the Y vacancy (2−, spin 1/2), 7.36 eV for Y on N (4−), 6.88 eV for Y on N (3−, spin 1/2), 2.53 eV for interstitial N (−), 5.76 eV for Y on N (2−), 5.93 eV for N on Y (2−), 3.32 eV for the N vacancy (−) and 5.93 eV for Y on N (−, spin 1/2). Where a defect costs more at a greater charge, by these energies it never takes that charge with the Fermi level in the gap. Around the Y vacancy (3−), its 7 nearest N (at first 2.34 to 2.51 Å away) move about 0.25 Å outwards.", "HSE06 often falls short in a gap this wide. DD-RSH-CAM, a hybrid whose exact exchange follows the crystal's screening in r²SCAN, puts the band edges 4.5 eV apart, by our DFT code and without spin–orbit coupling. With its edges in place of HSE06's, the same defects would give a p-type limit of 1.70 eV and an n-type limit of 0.26 eV. In our tests on four oxides and nitrides, published n-type limits lay within about 0.2 eV of DD-RSH-CAM's, and three p-type ones between the two hybrids'.", "The N vacancy (3+), the N vacancy (2+), the CN₂ vacancy (3+), interstitial C (4+), interstitial C (3+), N on Y (2+), Y on N (6+), Y on N (5+) and N on Y (−) are left out, since each doesn't hold that charge here, and takes electrons from the valence band or from distant atoms. The N vacancy (3−), the N vacancy (2−), N on Y (6−) and N on Y (5−) are left out, since each doesn't hold that charge here, and gives electrons to the conduction band or to distant atoms. Whether a defect holds a charge was tested only in PBEsol or r²SCAN, so a state that is left out might be held with the Fermi level between r²SCAN's band edge and HSE06's. The n-type limit lies beyond r²SCAN's own band edge, so such a state could pin the Fermi level sooner. A hole or an electron in a wide orbital that is made of a band's own states is taken to move with that band's edge from r²SCAN to HSE06. The formation energies above include that change, which is 0.47 eV for N on Y (+, spin 1/2), 0.61 eV for the N vacancy (−), 0.47 eV for the Y vacancy (2−, spin 1/2) and 0.31 eV for Y on N (3−, spin 1/2)."]}, "run_times": {"this_property": ["Our DFT code, r²SCAN single point (11 atoms, 72 k-points): 6 s on 4 vCPUs (Intel Xeon).", "Our DFT code, HSE06 single point with band energies (11 atoms, 72 k-points, bands at 3 k-points): 37 s on 16 vCPUs (AMD EPYC).", "Our DFT code, r²SCAN single point with band energies (11 atoms, 162 k-points, bands at 4 k-points): 8 s on 4 vCPUs (AMD EPYC).", "Our DFT code, r²SCAN DFPT Γ-point phonons, permittivity and Born charges with their ground state (11 atoms, 135 k-points, further k-points of its own for the field's response): 19 s on 16 vCPUs (AMD EPYC).", "pydefect, finite-size charge corrections, 122 runs: 1 to 3 s each on 4 vCPUs, summing to 4.2 min.", "Our DFT code, r²SCAN DFPT permittivity and Born charges with their ground state (11 atoms, 135 k-points, further k-points of its own for the field's response): 9 s on 16 vCPUs (Intel Xeon).", "Our DFT code, RPA@r²SCAN dielectric matrix at one q-point with its ground state (11 atoms, 6 k-points, 1,259 empty bands, 150 eV screening cutoff): 17 s on 16 vCPUs (AMD EPYC).", "Our DFT code, DD-RSH-CAM single point (11 atoms, 72 k-points): 26 s on 16 vCPUs (AMD EPYC).", "Our DFT code, DD-RSH-CAM's screened stand-in single point with band energies (11 atoms, 72 k-points, bands at 3 k-points): 58 s on 16 vCPUs (AMD EPYC).", "Its runs, timed or not, include those on the perfect crystal, and any on an element, but not those behind its hull of competing phases."]}}